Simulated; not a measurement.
{"what": "the F 1s, Si 2p and O 1s XPS lines at a defect", "defect": "a dangling bond on Si, backed by two O and one Si", "passivant": "F", "place": "1.4 Å into the amorphous SiO₂ from interface 1, strained Si₀.₇₅Ge₀.₂₅(110) under SiO₂", "stack": "SiO₂ on strained Si₀.₇₅Ge₀.₂₅(110)", "series": ["XPS lines: one dangling bond's passivants (at H123, a dangling bond on Si, backed by two O and one Si) in a stack of SiO₂ on strained Si₀.₇₅Ge₀.₂₅(110), by the passivant", "XPS lines: F on the dangling bonds in a stack of SiO₂ on strained Si₀.₇₅Ge₀.₂₅(110)", "XPS lines: F, at the dangling bond that H123 leaves in a stack of SiO₂ on Si(110), and in stacks of the same bonding, by the channel's share of Ge"], "model": "The clean cell has 231 atoms and is 10.9 × 11.5 Å in the plane. It repeats 19 Å of Si₀.₇₅Ge₀.₂₅ and 12 Å of amorphous SiO₂, with no vacuum. In the plane the Si₀.₇₅Ge₀.₂₅ has r²SCAN's lattice constant of Si (a = 5.444 Å). The alloy has its share of Ge in each plane, at random, but its atoms that bond to the film's anions are all Si, and so are those that bear H. Its band edges are those of a 16-atom cell, which in r²SCAN lay within 0.06 eV (about 10% of the gap) of the mean of six random 64-atom ones. The film is one small, fully bonded network of about 2.3 g/cm³, which stands in for the glass. The channel's atoms with one, two and three bonds to O number 10, 1 and 0 at interface 1, and 10, 0 and 0 at interface 2. The cell has the bonds of a model of SiO₂ on Si(110). That is one of 48 networks that were annealed by switching bonds under a model of springs, with six H atoms on chosen sorts of site. The learned potential PET-MAD relaxed the lowest, and r²SCAN chose among eight for a low energy, a clean gap, a small field in the channel and a usual density. The cell was aged until 47 anneals and pushes with PET-MAD proposed nothing that r²SCAN put 0.01 eV lower. r²SCAN then relaxed its atoms and its period. A real interface has many local structures, and this is only one.", "method": "XPS binding energies by ΔSCF in VASP 6.6.1, with plane waves to 420 eV and PAW potentials, in the screened hybrid HSE06, the meta-GGA r²SCAN and the GGA PBEsol, each self-consistent. A binding energy is the total energy with one core electron taken from one atom, less the ground state's, with the atoms held. The valence electrons relax about the hole. The hole is spherical and has no spin, and the other core electrons are frozen, so there are no multiplets, spin–orbit splittings, satellites or widths. The structures were relaxed beforehand in our DFT code's HSE06. The runs have the one k-point (¼, ¼, ¼). The electron leaves the cell, and the hole's periodic images are removed by this study's own solution of Komsa and Pasquarello's model, with the layers' calculated optical permittivities. That leaves a lone hole at its nearest interface, with the thick layer on each side going on for ever, and with any layer of under 8.5 Å between them as it is. No layer has free carriers. The defect has the lowest form that a search found near its site, from starts that were built by rule or proposed by learned potentials. It's named as it was built, and its bonds show what it became. Only a few of the added and near atoms have a hole. Most near ones were picked for a bond to an added atom or for the largest change of their potential in our DFT code, so they aren't typical. Each charge has the spin that a search for lower electronic states found in our DFT code, and keeps it with the hole. Of the charges that stayed at the defect, those given are up to three that HSE06 has lowest as the Fermi level crosses the gap of Si₀.₇₅Ge₀.₂₅, with the one at its top, and the neutral one of a bare O vacancy. None under −4 was tried, and those over +4 only for some impurities and added protons. The defect's own images are removed by that model too, with static permittivities, and its cell is lined up with the clean stack at the far atoms. The PAW files are F, Ge_d_GW, H, O and Si_GW. VASP's warning from BRMIX comes once, as a charged cell's run starts from neutral atoms' densities, and is harmless there. Where mixing didn't settle, a run went on by direct minimisation, and any error from FEXCP is that first try's.", "known_errors": "Against measurements, this study's HSE06 values (r²SCAN's at metals) were off on average by 0.32 eV (28.4%) in 55 shifts of atoms at interfaces or defects (with the right sign in 50 of the 51 of 0.3 eV or more), 0.33 eV (12.1%) in 16 shifts between layers (with the right sign in 16 of the 16 of 0.3 eV or more) and 0.42 eV (42% of a typical shift of 1 eV) in 38 lines counted from another element's or from a metal's Fermi level. Our marks are 25% with nine right signs in ten for each of the first two groups, and 0.5 eV for the third. By those, the first misses. Without GeO₂'s values, whose miss led us to change Ge's PAW file, the first group was 0.29 eV (26.6%) off, and the first misses. 49 more measured values have no calculated one. A measured peak's assignment to a bonding is itself often inferred, and some were measured on another shell, as Ga's and Ge's 3d. Of the shifts in the first two groups, Si's 36 were 0.20 eV (10.8%) off; O's 12 were 0.50 eV (32.1%) off. As a test of the frozen core, HSE06's shifts between gas molecules were set against all-electron ΔSCF in PySCF: F 1s was, on average over 9 shifts, 0.05 eV (3%) off, mostly too large; Si 2p was, on average over 5 shifts, 0.26 eV (12%) too large; O 1s was, on average over 15 shifts, 0.02 eV (1%) off. In r²SCAN, a cell of twice the area moved six shifts in three clean stacks by up to 0.04 eV (4% of a shift of 1 eV), and a 4 × 4 mesh of k-points by up to 0.01. A shift between two layers includes this model's interface dipole. Its error can only be judged from the band offsets, which have the functional's own error too. Over this study's defects the size checks average 0.02, 0.03 and 0.07 eV at charges 0, ±1 and ±2 (about 9, 3 and 6% of the initial-state changes), though far-reaching forms have none. At ±3 and ±4, where few have one, the correction for the defect's images averages 0.4 eV (25%). No higher charge has one, so those are the least sure. ", "conventions": "A shift is positive where the binding energy is higher, and counts from a layer's mean line in the clean stack: Si 2p from that of the Si₀.₇₅Ge₀.₂₅ and O 1s from that of the amorphous SiO₂. A mean line is that of the layer's regular inner atoms, with their mean initial state and the mean screening of up to three of them. A shift's initial-state part is that of the core's Kohn–Sham level in the ground state, and its final-state part is the rest, which comes from how the hole is screened. Each binding energy is calculated as a difference from the same line in a gas, and put on an absolute scale by the measured F 1s at 694.23 eV in HF (as given in Huang, J. Chem. Theory Comput., 20, 7990, 2024), Si 2p at 107.3 eV in SiH₄ (as given in Ozaki, arXiv:1607.05544, 2016) and O 1s at 539.9 eV in H₂O (as given in Huang, J. Chem. Theory Comput., 20, 7990, 2024). A shift uses no measured value. The valence edge of Si₀.₇₅Ge₀.₂₅ is its bulk's, at the layer's middle in the clean stack, in each functional's own bands, and a crystal's includes spin–orbit coupling. Its distance from this cell's last filled level is our DFT code's, with r²SCAN's for PBEsol. A measurement from the Fermi level is higher by that level's height over the edge. An IAO charge is an atom's charge in our DFT code's intrinsic atomic orbitals, in HSE06, without the hole. Atoms keep their numbers in the clean stack. A depth counts from the plane that divides two layers, which an interface's own atoms can lie on either side of. Both interfaces are strained Si₀.₇₅Ge₀.₂₅(110) under SiO₂. Added atoms follow the last. A change is an atom's binding energy with the defect, less its own in the clean stack. Places in Å count from the defect's centre, with z across the layers.", "mean_lines_of_the_clean_stack": [{"line": "Si 2p", "layer": "Si₀.₇₅Ge₀.₂₅", "inner_atoms": 54, "of_which_a_hole_counts_in_the_mean": 1, "shift_eV": "the zero", "Si 2p binding energy from the valence edge of Si₀.₇₅Ge₀.₂₅, eV": {"HSE06": 99.41, "r²SCAN": 99.53, "PBEsol": 99.83}, "standard_deviation_of_their_initial_state_shifts_in_PBEsol_eV": 0.06, "slope_of_the_layer's_initial_state_shifts_along_z_in_PBEsol_eV_per_nm": 0.01, "part of the line that is screening by the other layers, in the continuum model, eV": 0.02}, {"line": "Si 2p", "layer": "amorphous SiO₂", "inner_atoms": 17, "of_which_a_hole_counts_in_the_mean": 3, "shift_eV": {"HSE06": 3.91, "r²SCAN": 4.02, "PBEsol": 3.64}, "Si 2p binding energy from the valence edge of Si₀.₇₅Ge₀.₂₅, eV": {"HSE06": 103.31, "r²SCAN": 103.55, "PBEsol": 103.47}, "standard_deviation_of_their_initial_state_shifts_in_PBEsol_eV": 0.13, "slope_of_the_layer's_initial_state_shifts_along_z_in_PBEsol_eV_per_nm": 0.03, "part of the line that is screening by the other layers, in the continuum model, eV": -0.26}, {"line": "O 1s", "layer": "amorphous SiO₂", "inner_atoms": 34, "of_which_a_hole_counts_in_the_mean": 3, "shift_eV": "the zero", "O 1s binding energy from the valence edge of Si₀.₇₅Ge₀.₂₅, eV": {"HSE06": 532.33, "r²SCAN": 532.63, "PBEsol": 532.78}, "standard_deviation_of_their_initial_state_shifts_in_PBEsol_eV": 0.12, "slope_of_the_layer's_initial_state_shifts_along_z_in_PBEsol_eV_per_nm": 0.03, "part of the line that is screening by the other layers, in the continuum model, eV": -0.22}], "the_same_atoms_in_the_clean_stack": [{"atom": "Si122", "place": "1.4 Å into the amorphous SiO₂ from interface 1", "bonds_angstrom": {"H123": 1.474, "O228": 1.619, "O189": 1.628, "Si113": 2.335}, "iao_charge": 1.2, "Si 2p shift, eV": {"HSE06": 1.9, "r²SCAN": 1.97, "PBEsol": 1.72}, "parts_of_PBEsol's_shift_eV": {"initial_state": 0.51, "final_state": 1.21}}, {"atom": "O189", "place": "1.9 Å into the amorphous SiO₂ from interface 1", "bonds_angstrom": {"Si157": 1.613, "Si122": 1.628}, "bond_angles_degrees": [142], "iao_charge": -0.91, "O 1s shift, eV": {"HSE06": -0.63, "r²SCAN": -0.63, "PBEsol": -0.62}, "parts_of_PBEsol's_shift_eV": {"initial_state": 0.0, "final_state": -0.62}}], "with_the_defect": [{"charge": "0", "net_spin_moment_mu_B": 0, "Fermi levels at which our DFT code's HSE06 has it lowest of the charges that stayed at the defect, in eV over the valence edge of Si₀.₇₅Ge₀.₂₅ where that layer comes nearest, in a gap of 0.9 eV": [0.0, 0.9], "place": "1.7 Å into the amorphous SiO₂ from interface 1", "new_bonds_angstrom": {"Si122–F232": 1.59}, "atoms_with_a_hole": [{"atom": "F232", "which": "added", "place": "2.1 Å into the amorphous SiO₂ from interface 1", "bonds_angstrom": {"Si122": 1.589}, "iao_charge": -0.54, "F 1s binding energy from the valence edge of Si₀.₇₅Ge₀.₂₅, eV": {"HSE06": 685.72, "r²SCAN": 686.07, "PBEsol": 686.13}}, {"atom": "Si122", "which": "bonded to the added F", "place": "1.3 Å into the amorphous SiO₂ from interface 1", "bonds_angstrom": {"F232": 1.589, "O228": 1.605, "O189": 1.616, "Si113": 2.32}, "iao_charge": 1.55, "Si 2p shift, eV": {"HSE06": 2.75, "r²SCAN": 2.81, "PBEsol": 2.49}, "parts_of_PBEsol's_shift_eV": {"initial_state": 1.09, "final_state": 1.4}, "change_eV": {"HSE06": 0.85, "r²SCAN": 0.84, "PBEsol": 0.77}, "parts_of_PBEsol's_change_eV": {"initial_state": 0.58, "final_state": 0.19}}, {"atom": "O189", "which": "2.0 Å from the defect's centre", "place": "1.8 Å into the amorphous SiO₂ from interface 1", "bonds_angstrom": {"Si122": 1.616, "Si157": 1.618}, "bond_angles_degrees": [141], "iao_charge": -0.91, "O 1s shift, eV": {"HSE06": -0.42, "r²SCAN": -0.43, "PBEsol": -0.44}, "parts_of_PBEsol's_shift_eV": {"initial_state": 0.13, "final_state": -0.57}, "change_eV": {"HSE06": 0.21, "r²SCAN": 0.2, "PBEsol": 0.18}, "parts_of_PBEsol's_change_eV": {"initial_state": 0.13, "final_state": 0.05}}], "near_atoms_angstrom": {"Si122": [0.71, -0.04, -0.36], "F232": [-0.71, 0.04, 0.36], "O228": [1.51, 1.26, 0.13], "O189": [1.39, -1.42, 0.15], "Si113": [0.11, 0.0, -2.6], "O202": [-1.34, -1.85, 2.22], "O193": [-2.01, 2.18, -1.3], "Si154": [2.16, 2.68, -0.26], "O205": [-1.92, -2.49, -1.48], "Si157": [2.28, -2.65, -0.4], "Si118": [-1.12, 2.01, -2.67], "Si117": [-1.01, -2.05, -2.78], "O163": [-2.1, 0.88, 2.85], "Si130": [-2.4, -0.71, 2.66], "O175": [-3.52, -0.76, 1.47], "O226": [3.48, -2.02, -1.27], "O207": [-3.87, 1.73, 0.46], "O227": [3.52, 2.34, -1.08], "Si142": [-4.4, 0.21, 0.5]}, "PBEsol's initial-state changes of the near atoms' lines, with no hole, eV": {"Si122 2p": 0.58, "O228 1s": 0.11, "O189 1s": 0.13, "Si113 2p": 0.1, "O202 1s": -0.14, "O193 1s": -0.04, "Si154 2p": 0.04, "O205 1s": 0.0, "Si157 2p": 0.07, "Si118 2p": 0.0, "Si117 2p": 0.02, "O163 1s": -0.11, "Si130 2p": -0.07, "O175 1s": -0.08, "O226 1s": 0.04, "O207 1s": -0.04, "O227 1s": 0.01, "Si142 2p": -0.04}}], "agreement_of_the_functionals_on_the_changes": {"margin": 0.1, "all methods": {"on_each_atom's_sign": {"agree": 2, "disagree": 0}, "on_each_pair's_order": {"agree": 1, "disagree": 0}}, "r²SCAN against HSE06": {"on_each_atom's_sign": {"agree": 2, "disagree": 0}, "on_each_pair's_order": {"agree": 1, "disagree": 0}, "mean_difference": -0.01, "mean_absolute_difference_as_percent_of_the_mean_size": 1.9, "mean_absolute_difference_in_changes_between_atoms_as_percent_of_their_mean_size": 0.0}, "PBEsol against HSE06": {"on_each_atom's_sign": {"agree": 2, "disagree": 0}, "on_each_pair's_order": {"agree": 1, "disagree": 0}, "mean_difference": -0.055, "mean_absolute_difference_as_percent_of_the_mean_size": 10.4, "mean_absolute_difference_in_changes_between_atoms_as_percent_of_their_mean_size": 7.8}}, "median minutes for one hole on 32 CPUs, with each functional starting from the last one's orbitals": {"PBEsol": 3.9, "r²SCAN": 5.0, "HSE06": 23.2}, "run_times": ["single points of the ground state in VASP, in PBEsol, then r²SCAN, then HSE06, 2 runs (231 atoms): 2,347 to 2,427 s each on 32 vCPUs (AMD EPYC).", "single points with a core hole in VASP, in PBEsol, then r²SCAN, then HSE06, 12 runs (231 atoms): 1,481 to 2,687 s each on 32 vCPUs (AMD EPYC, Intel Xeon)."]}